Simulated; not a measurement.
{"formula": "TlCu2MoCl8", "space_group": "P-1", "property": "relaxed structure and formation energy", "method": {"name": "r²SCAN+U+rVV10 (U = 2.7 eV on Mo)", "program": "our DFT code", "known_error": "On oxides and halides with a U in our tests, it missed measured formation enthalpies by 0.03 eV per atom and volumes by 2% on average. Its competing phases and elements may have used any of our builds. Put on one zero, their energies agreed within 0.13 meV per atom in nine of ten, but about one magnetic run in fifty ended in another state."}, "notes": ["A learned potential took the relaxation's first steps, and DFT finished it. No distortion of lower symmetry was looked for, except any that an order of spins or orbitals brings, so the crystal may be unstable against one.", "The values with spin–orbit coupling rest on a further run, with no atom moved and the spins started along c. All the others leave it out. In our tests on six compounds, our DFT code and VASP differed by 0.01 eV per atom on average in the coupling's effect on the formation energy.", "The hull is built from a list of measured and predicted phases of these elements, in the same method. Most of those were relaxed by a learned potential and then loosely by DFT, which in a few left the potential's cell as it was.", "The energies of the metals with a U, and of O₂, F₂ and Cl₂, each have a shift that is fitted to measured formation enthalpies.", "A label such as Cl1 counts that element's sites, in the structure's order.", "The formation energy is relative to hcp Tl, fcc Cu, Mo's fitted energy and Cl₂'s fitted energy.", "Our list of phases has no other structure of this formula, so none was compared.", "r²SCAN binds monovalent Cu in halides too weakly against divalent Cu and the metal, by 0.3 to 0.5 eV for each Cu atom in our tests against measurement. So it makes the real CuCl, CuBr and CuI unstable, and halides with less Cu too stable.", "Its gap is called direct or indirect in the zone of the magnetic cell, which is twice as large as the crystal's primitive cell and folds its bands.", "r²SCAN+U+rVV10 can choose the wrong magnetic order, or give one to a crystal that really has none."], "caution": "Some of these results are doubtful; see the notes after them.", "structure": {"cell": {"a": 5.988, "b": 6.436, "c": 8.193, "alpha": 73.38, "beta": 79.71, "gamma": 84.42}, "sites": [["Tl", "1a", 0, 0, 0], ["Cu", "2i", 0.4636, 0.5316, 0.8166], ["Mo", "1g", 0, 0.5, 0.5], ["Cl", "2i", 0.08, 0.52, 0.7794], ["Cl", "2i", 0.1613, 0.8373, 0.3664], ["Cl", "2i", 0.3608, 0.3097, 0.4528], ["Cl", "2i", 0.5142, 0.7672, 0.9658]], "relaxed_in": "r²SCAN+U+rVV10 (U = 2.7 eV on Mo)", "before_relaxation": {"source": "a calculated one from the Alexandria database", "space_group": "P-1", "cell": {"a": 6.162, "b": 7.006, "c": 8.432, "alpha": 70.03, "beta": 83.34, "gamma": 86.01}, "sites": [["Tl", "1a", 0, 0, 0], ["Cu", "2i", 0.475, 0.5257, 0.8205], ["Mo", "1g", 0, 0.5, 0.5], ["Cl", "2i", 0.1148, 0.4794, 0.7693], ["Cl", "2i", 0.1509, 0.8222, 0.3738], ["Cl", "2i", 0.3374, 0.3389, 0.4368], ["Cl", "2i", 0.4635, 0.7639, 0.9574]]}}, "values": {"formation_energy_eV_per_atom": -0.918, "energy_above_hull_meV_per_atom": 86, "band_gap_eV": 0.34, "gap_is_direct": false, "least_direct_gap_eV": 0.35, "density_g_per_cm3": 3.97, "volume_Å3_per_atom": 24.78, "magnetic_order": "antiferromagnetic", "kind_of_order_is_decided_in_this_method": true, "net_moment_μB_per_formula_unit": 0.0, "formation_energy_with_spin_orbit_eV_per_atom": -0.902, "band_gap_with_spin_orbit_eV": 0.34, "dimensions_of_bonding": 3, "is_polar": false, "nearest_neighbours_Å": {"Cu–Cl": 2.23, "Mo–Cl": 2.35, "Tl–Cl": 3.17}, "neighbours": {"Tl": "8 Cl at 3.17 to 3.49 Å [2 more Cl at 3.95 Å]", "Cu": "4 Cl at 2.23 to 2.38 Å [CuCl₄, with angles of 96 to 141°]", "Mo": "6 Cl (2 at 2.35, 2 at 2.40 and 2 at 2.46 Å) [MoCl₆ octahedron]", "Cl1": "1 Cu at 2.38 Å, 1 Mo at 2.46 Å (Cu–Cl–Mo 119°) and 1 Tl at 3.35 Å", "Cl2": "1 Mo at 2.35 Å and 1 Tl at 3.17 Å (Mo–Cl–Tl 106°)", "Cl3": "1 Cu at 2.26 Å and 1 Mo at 2.40 Å (Cu–Cl–Mo 108°)", "Cl4": "2 Cu at 2.23 and 2.27 Å (84° apart) and 2 Tl at 3.29 and 3.49 Å"}, "shortest_distances_of_other_pairs_Å": {"Cu–Cu": 3.02, "Cu–Mo": 3.78}, "lowest_mixture_of_other_formulas": [{"formula": "CuCl2", "space_group": "C2/m", "share_of_atoms": 0.5, "formation_energy_eV_per_atom": -0.73, "structure_is_from": "the Materials Project"}, {"formula": "Tl3Mo2Cl9", "space_group": "R3m", "share_of_atoms": 0.389, "formation_energy_eV_per_atom": -1.269, "structure_is_from": "our own calculations"}, {"formula": "MoCl3", "space_group": "C2/m", "share_of_atoms": 0.111, "formation_energy_eV_per_atom": -1.308, "structure_is_from": "the Materials Project"}], "energy_above_that_mixture_meV_per_atom": 86}, "notes_on_the_results": {"notes": ["Through its 8 Cl, Tl shares edges with 2 Tl, 2 Cu and 2 Mo, and corners with 6 Cu. Through its 4 Cl, Cu shares edges with 1 Tl and 1 Cu, and corners with 3 Tl and 2 Mo. Through its 6 Cl, Mo shares edges with 2 Tl, and corners with 4 Cu.", "Occupations of the d shells' natural orbitals, out of 1 for each spin, with U = 2.7 eV on Mo: Mo, majority 0.98 × 2, 0.46, 0.40, 0.39 and minority 0.39, 0.35, 0.20, 0.16, 0.13.", "The electrons with a U may settle in several states, and this is the lowest that a search found in this cell.", "Spin–orbit coupling changes the gap by at most a third, and on average narrows the direct gaps by under a third of the least one, so the bands are taken not to be inverted by it.", "The gap in r²SCAN+U+rVV10 may be too narrow, but a U on Mo or W can also open a gap in a crystal that is really a metal."]}, "run_times": {"relaxation_and_ground_state": ["The learned potential PET-MAD, first guess at the structure, which DFT may not use (12 atoms): 18 s on 4 vCPUs (Intel Xeon).", "Our DFT code, r²SCAN+U+rVV10 single point, 33 runs (spin-polarised): from 9 s (12 atoms, 36 k-points) to 55 s (24 atoms, 24 k-points, light settings) on 16 vCPUs, summing to 11 min.", "Our DFT code, r²SCAN+U+rVV10 single point (12 atoms, 48 k-points, light settings): 15 s on 4 vCPUs (Intel Xeon).", "Our DFT code, r²SCAN+U+rVV10 search for the lowest filling of the orbitals, 2 runs (spin-polarised, light settings): 76 s (24 atoms, 6 k-points) and 3.2 min (12 atoms, 12 k-points) on 4 vCPUs (Intel Xeon).", "Our DFT code, r²SCAN+U+rVV10 single point, 3 runs (spin-polarised): from 48 s (12 atoms, 36 k-points) to 3.4 min (24 atoms, 24 k-points, light settings) on 16 vCPUs (Intel Xeon), summing to 6.7 min.", "Our DFT code, r²SCAN+U+rVV10 relaxation, 5 runs (spin-polarised): from 16 s (12 atoms, 75 k-points, 2 steps) to 91 s (24 atoms, 80 k-points, 5 steps) on 16 vCPUs (Intel Xeon), summing to 3.6 min.", "Our DFT code, r²SCAN+U+rVV10 single point with band energies, 3 runs (24 atoms, spin-polarised): from 31 s (24 k-points, bands at 13 k-points) to 2.4 min (80 k-points, bands at 101 k-points) on 16 vCPUs (Intel Xeon), summing to 3.6 min.", "Our DFT code, r²SCAN+U+rVV10+SOC single point with band energies, 2 runs (24 atoms, 24 k-points): 52 s (bands at 13 k-points) and 64 s (with a search for the band edges over many further k-points) on 16 vCPUs.", "Together these used 7.5 vCPU-hours."]}}